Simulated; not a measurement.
{"formula": "La2SbN", "space_group": "P4/nmm", "property": "band gap", "method": {"name": "HSE06, without phonons or spin–orbit coupling, but for the values that name the coupling", "program": "dft"}, "notes": ["The change that spin–orbit coupling makes to the gap is from HSE06 made self-consistent with it.", "In our tests on 16 gaps under 4 eV, HSE06 with the coupling was 0.2 eV narrower than measured on average, and it can be 1 eV narrower in an ionic crystal."], "caution": "Some of these results are doubtful; see the notes after them.", "values": {"band_gap_eV": 0.13, "gap_type": "direct", "valence_top_at": "Γ", "conduction_bottom_at": "Γ", "least_direct_gap_eV": 0.13, "band_gap_with_spin_orbit_eV": 0.0}, "structure": {"origin_choice": 2, "cell": {"a": 4.775, "c": 9.41}, "sites": [["La", "2a", 0.75, 0.25, 0], ["La", "2c", 0.25, 0.25, 0.3309], ["Sb", "2c", 0.25, 0.25, 0.7009], ["N", "2c", 0.25, 0.25, 0.0902]], "relaxed_in": "r²SCAN+rVV10", "starting_structure": "a calculated one, made by putting other elements into a structure from the Materials Project or the Crystallography Open Database and relaxing it with the learned potential PET-OMat"}, "ground_state": {"method": "r²SCAN+rVV10", "program": "dft", "energy_above_hull_meV_per_atom": 0, "band_gap_eV": 0.0, "band_gap_with_spin_orbit_eV": 0.0, "magnetic_order": "none"}, "notes_on_the_results": {"notes": ["With the coupling, any gap is under 0.05 eV.", "The remaining notes are on the crystal's structure and ground state.", "The ground state's bands, in r²SCAN+rVV10, touch or overlap only slightly, and that functional can close a real gap."], "on_the_method": {"known_error": "In our tests on 27 semiconductors to which it gave under 1 eV, HSE06 missed the measured gap by 0.2 eV on average."}}, "run_times": {"this_property": ["HSE06 single point with band energies, 3 runs (8 atoms, 64 k-points): from 14 s (bands at 2 k-points) to 38 s (bands at 3 k-points) on 16 vCPUs (AMD EPYC), summing to 76 s.", "HSE06+SOC single point with band energies (8 atoms, 64 k-points, bands at 2 k-points): 4.8 min on 16 vCPUs (AMD EPYC).", "Together these used 97 vCPU-minutes."]}}